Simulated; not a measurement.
{"formula": "SrYBS4", "space_group": "P2_1/m", "property": "large polarons", "method": {"name": "r²SCAN, by Fröhlich's model and Feynman's solution of it, from the band masses, the Born charges and the vibrations at Γ", "program": "dft", "known_error": "In our tests on six simple semiconductors and halides, the electrons' coupling lay within 20% of the value that follows from measurements in five (listed by Devreese, arXiv:cond-mat/0004497) and was half of it in CuCl (whose measured phonon we took from memory), and holes, edges of d or f bands and compounds of Pb, Bi or Po weren't tested."}, "notes": ["The remaining notes are on the crystal's structure and ground state.", "The gap in r²SCAN is typically 20 to 30% too narrow, by our tests."], "caution": "Some of these results are doubtful; see the notes after them.", "values": {"electron_frohlich_coupling": null, "electron_polaron_binding_meV": null, "electron_polaron_mass_m_e": null, "hole_frohlich_coupling": null, "hole_polaron_binding_meV": null, "hole_polaron_mass_m_e": null, "mean_longitudinal_polar_phonon_meV": null}, "structure": {"cell": {"a": 6.157, "b": 6.293, "c": 7.953, "beta": 107.5}, "sites": [["Sr", "2e", 0.2203, 0.25, 0.4291], ["Y", "2e", 0.2706, 0.25, 0.9469], ["B", "2e", 0.717, 0.25, 0.8108], ["S", "2e", 0.8934, 0.25, 0.0597], ["S", "2e", 0.9059, 0.25, 0.6511], ["S", "4f", 0.4839, 0.5089, 0.2354]], "relaxed_in": "r²SCAN", "starting_structure": "a calculated one from the Alexandria database"}, "ground_state": {"method": "r²SCAN", "program": "dft", "energy_above_hull_meV_per_atom": 35, "magnetic_order": "none"}, "notes_on_the_results": {"notes": ["A vibration at Γ is imaginary, at 80i cm⁻¹, so the crystal would distort. That vibration's kinetic energy is 75% S and 24% Y. The model can't be solved with that vibration. ε∞, which doesn't depend on the vibrations, is 5.36."]}, "run_times": {"this_property": ["r²SCAN DFPT Γ-point phonons, permittivity and Born charges with their ground state (14 atoms, 60 k-points, 480-point k-mesh for the field's response in a reduced basis): 11 min on 16 vCPUs (Intel Xeon).", "r²SCAN single point with band energies, 2 runs (14 atoms, 30 k-points, bands at 105 k-points): 11 to 14 s each on 16 vCPUs (AMD EPYC).", "Together these used 3.2 vCPU-hours."]}}